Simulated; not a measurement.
{"formula": "La2S3", "space_group": "P2_1/m", "property": "effective masses", "method": {"name": "r²SCAN+rVV10 without spin–orbit coupling or phonons, as the bare bands' conductivity masses, averaged over each edge's carriers at 300 K", "program": "The DFT code and BoltzTraP2 26.3.1", "known_error": "In our tests against HSE06 with spin–orbit coupling, r²SCAN's mean masses were 8% off for the electrons of 12 semiconductors and 13% off for the holes of nine, which were mostly too light."}, "notes": ["A carrier's mass is the harmonic mean over directions.", "The distance to the next band is the least at one k-point, among the states within 0.1 eV of the edge.", "The remaining notes are on the crystal's structure and ground state.", "The gap in r²SCAN+rVV10 is typically 20 to 30% too narrow, by our tests."], "values": {"electron_mass_mₑ": 0.87, "electron_masses_by_direction_mₑ": {"along b": 0.55, "at 3° from the normal to the ab plane": 0.93, "at 3° from a": 1.8}, "electron_density_of_states_mass_mₑ": 0.94, "effective_density_of_conduction_states_at_300_K_per_cm3": 2.3e+19, "conduction_bottom_at": "Γ", "distance_to_the_next_conduction_band_eV": 0.48, "hole_mass_mₑ": 0.98, "hole_masses_by_direction_mₑ": {"at 5° from [10−1]": 0.5, "along b": 1.6, "at 6° from [101]": 2.3}, "hole_density_of_states_mass_mₑ": 1.2, "effective_density_of_valence_states_at_300_K_per_cm3": 3.1e+19, "valence_top_at": "Γ", "distance_to_the_next_valence_band_eV": 0.32}, "structure": {"cell": {"a": 11.457, "b": 4.194, "c": 11.813, "beta": 107.46}, "sites": [["La", "2e", 0.0471, 0.25, 0.188], ["La", "2e", 0.1625, 0.25, 0.5834], ["La", "2e", 0.4335, 0.25, 0.3295], ["La", "2e", 0.6831, 0.25, 0.0075], ["S", "2e", 0.1109, 0.25, 0.9591], ["S", "2e", 0.4027, 0.25, 0.5638], ["S", "2e", 0.4756, 0.25, 0.109], ["S", "2e", 0.7444, 0.25, 0.7791], ["S", "2e", 0.8133, 0.25, 0.2535], ["S", "2e", 0.9171, 0.25, 0.5999]], "relaxed_in": "r²SCAN+rVV10", "starting_structure": "a calculated one from the Open Quantum Materials Database"}, "ground_state": {"method": "r²SCAN+rVV10", "program": "dft", "energy_above_hull_meV_per_atom": 53, "magnetic_order": "none"}, "notes_on_the_results": {"notes": ["The remaining notes are on the crystal's structure and ground state.", "The crystal lies 53 meV per atom above another structure of this formula, a measured one (COD 1527122) in space group Pnma."]}, "run_times": {"this_property": ["r²SCAN+rVV10 single point with band energies, 6 runs (20 atoms, 18 k-points): from 16 s (bands at 30 k-points) to 99 s (bands at 320 k-points) on 16 vCPUs (Intel Xeon), summing to 6.4 min.", "BoltzTraP2, band interpolation and Boltzmann transport (20 atoms, 4 bands, 446 irreducible k-points): 7 s on 4 vCPUs (AMD EPYC).", "Together these used 1.7 vCPU-hours."]}}